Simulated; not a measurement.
{"formula": "Sr3Ag2Ga9", "space_group": "Immm", "property": "electric field gradients and quadrupole couplings", "method": {"name": "r²SCAN", "program": "dft", "known_error": "In our tests on 74 crystals, 83 quadrupole couplings of various elements lay typically 10% from the measured ones, and within 25% four times in five, though small ones can be far off."}, "notes": ["The gradients are for atoms at rest. Vzz is the tensor's principal value of largest size. A coupling is the size of eQVzz/h, for the isotope's tabulated quadrupole moment Q (Stone, IAEA, INDC(NDS)-0833, 2021). A site's number counts its element's sites in the structure's order."], "caution": "Some of these results are doubtful; see the notes after them.", "structure": {"cell": {"a": 4.452, "b": 9.822, "c": 13.332}, "sites": [["Sr", "2a", 0, 0, 0], ["Sr", "4i", 0, 0, 0.3046], ["Ag", "4h", 0, 0.1969, 0.5], ["Ga", "2d", 0.5, 0, 0.5], ["Ga", "8l", 0, 0.2749, 0.1457], ["Ga", "8l", 0, 0.3659, 0.3389]], "relaxed_in": "r²SCAN", "starting_structure": "a calculated one from the Alexandria database"}, "values": {"sites": {"Sr1": {"Vzz_1e21_V_per_m2": -1.47, "asymmetry": 0.49, "isotope": "87Sr", "quadrupole_coupling_size_MHz": 10.9, "highest_NQR_line_MHz": 1.77}, "Sr2": {"Vzz_1e21_V_per_m2": 1.81, "asymmetry": 0.83, "isotope": "87Sr", "quadrupole_coupling_size_MHz": 13.3, "highest_NQR_line_MHz": 2.09}, "Ag": {"Vzz_1e21_V_per_m2": -1.47, "asymmetry": 0.47}, "Ga1": {"Vzz_1e21_V_per_m2": 2.15, "asymmetry": 0.38, "Vzz_axis": "along b", "isotope": "69Ga", "quadrupole_coupling_size_MHz": 8.88, "highest_NQR_line_MHz": 4.54}, "Ga2": {"Vzz_1e21_V_per_m2": 6.09, "asymmetry": 0.8, "Vzz_axis": "at 78° to its shortest bond (to Ga)", "isotope": "69Ga", "quadrupole_coupling_size_MHz": 25.2, "highest_NQR_line_MHz": 13.9}, "Ga3": {"Vzz_1e21_V_per_m2": -1.73, "asymmetry": 0.7, "Vzz_axis": "along a", "isotope": "69Ga", "quadrupole_coupling_size_MHz": 7.16, "highest_NQR_line_MHz": 3.86}}}, "ground_state": {"method": "r²SCAN", "program": "dft", "energy_above_hull_meV_per_atom": 41, "magnetic_order": "none"}, "notes_on_the_results": {"notes": ["By Löwdin's projections, Ga1's p orbital along the axis of Vzz holds 0.68 electrons, and the two across it 0.77 each on average; Ga2's p orbital along the axis of Vzz holds 0.62 electrons, and the two across it 0.75 each on average; Ga3's p orbital along the axis of Vzz holds 0.75 electrons, and the two across it 0.74 each on average. These counts move charge from anions to cations, so they compare only between sites with like neighbours, and to about 0.03 electron. In our tests an imbalance of under 0.2 electron followed the gradient poorly.", "At Sr1, Sr2 and Ag, a coarser mesh of k-points may change the gradient by up to a quarter, or by 0.04 × 10²¹ V/m² where it is small.", "Where the asymmetry is near 1, Vzz's sign and axis say little."]}, "run_times": {"this_property": ["r²SCAN single point with electric field gradients, 2 runs (14 atoms): 16 s (324 k-points) and 23 s (675 k-points) on 16 vCPUs (AMD EPYC).", "r²SCAN single point (14 atoms, 324 k-points): 20 s on 16 vCPUs (AMD EPYC).", "Together these used 16 vCPU-minutes."]}}